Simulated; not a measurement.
{"material": "amorphous Si₇₀Y₃₀ oxynitride with 31% N", "nominal_atomic_percent": {"N": 19.08, "O": 42.48, "Si": 26.91, "Y": 11.53}, "how_its_cells_were_made": "The learned potential PET-MAD-S 1.6 cooled 6 melts of about 102 atoms (starting temperature 3800 to 4200 K) at 84 to 93 K/ps, with its pressure corrected to DFT's, to 45% of their starting temperature, and then to 300 K in a few ps. VASP, in r²SCAN+rVV10 without spin, then relaxed each glass's atoms and volume at 0 K. Springs kept the hot anions from pairing. So fast a quench leaves more disorder than a real glass has, and the composition may really crystallise or unmix.", "cells": 6, "density": {"method": "The volume that VASP's r²SCAN+rVV10 gave after the learned potential's quench.", "known_error": "It was 4% from the measured density (root mean square) in 45 oxide glasses and dense films.", "g_per_cm3": 3.55}, "thermal_conductivity": {"method": "Calculated by the harmonic theory of Allen and Feldman, in r²SCAN+rVV10 without spin, by our plane-wave PAW DFT code. That relaxed each cell's atoms again at its volume, to 0.003 eV/Å, and found its force constants by perturbation theory, at 500 eV and Γ. They were interpolated to 4×4×4 wavevectors, with the long-ranged forces of the Born charges. A mode's diffusivity sums its couplings to the others by the heat flux, and we gave that sum's delta function a Gaussian's standard deviation of 1.4 to 1.5 meV, which is four spacings of the lower half of the modes. The modes have Bose–Einstein statistics, and the structure is frozen at every temperature. Anharmonicity, the long free paths of sound waves, any electrons' heat and a film's interfaces are left out.", "known_error": "It usually reads low, and it failed its check on films. For about 55 bulk oxide glasses at room temperature, it gave a median 0.8 of the measured value, and 0.65 to 1.1 for eight in ten. About a quarter of those were measured as diffusivities, which we multiplied by our own heat capacities. For 19 oxide and nitride films the median was 0.8 too, but that range was 0.5 to 1.6, and it predicted the changes between one laboratory's films no better than assuming none. In–Zn and In–Ga–Zn oxides read 0.45 to 0.75, and no oxide of Hf or Zr could be checked. Other temperatures are nearly unchecked, and the cold values can be much lower still, as Si₃N₄'s was at 100 K.", "numerical_tests": "In tests on three to fourteen oxide cells each, other k-points, a higher cutoff or HSE06 moved the value at 300 K by under 2%. Twice the atoms moved Al₂O₃'s by 2%, and SiO₂'s by −1 ± 8%. VASP's force constants, with our own sum, agreed within 3% in two cells.", "at_300_k_w_per_m_k": 0.831, "its_standard_error_over_the_cells": 0.01, "by_cell_at_300_k_w_per_m_k": {"1": 0.821, "2": 0.843, "3": 0.88, "4": 0.814, "5": 0.812, "6": 0.819}, "thermal_diffusivity_at_300_k_mm2_per_s": 0.405, "by_temperature_w_per_m_k": {"100 K": 0.401, "150 K": 0.565, "200 K": 0.682, "250 K": 0.767, "300 K": 0.831, "400 K": 0.919, "500 K": 0.973, "600 K": 1.01}}, "minimum_thermal_conductivity": {"method": "Cahill and Pohl's formula, for comparison, with the speeds of sound from Voigt's averages of VASP's r²SCAN+rVV10 elastic constants. For those a learned potential proposed how the ions follow a strain.", "known_error": "For about 75 oxides and nitrides, the value at 300 K was a median 1.0 times the measured one, and 0.7 to 1.6 for eight in ten. Such cells' Young's moduli average about a fifth under the measured ones, so the speeds are probably a tenth low.", "longitudinal_and_transverse_speeds_km_per_s": [6.52, 3.57], "at_300_k_w_per_m_k": 1.2, "at_high_temperature_w_per_m_k": 1.4}, "thermodynamics": {"method": "Our harmonic sums over the same r²SCAN+rVV10 modes of our DFT code, at constant volume.", "known_error": "They weren't checked against measurements. They leave out anharmonicity, expansion, the glass transition and the configurational entropy.", "heat_capacity_j_per_g_k": {"100 K": 0.206, "150 K": 0.327, "200 K": 0.428, "250 K": 0.511, "300 K": 0.579, "400 K": 0.679, "500 K": 0.744, "600 K": 0.787}, "vibrational_entropy_at_300_k_j_per_k_and_mole_of_atoms": 14.9, "zero_point_energy_mev_per_atom": 94.3}, "vibrations": {"method": "Our sums over the same harmonic r²SCAN+rVV10 modes and Allen–Feldman diffusivities of our DFT code, with the cells pooled. A participation ratio is 1 where all atoms share a mode's energy equally.", "known_error": "They weren't checked against measurements. In four cells of various glasses, VASP's wavenumbers agreed within about 5 cm⁻¹ (root mean square). So small a cell describes the lowest band poorly, and overstates a localised mode's participation ratio.", "columns": ["per cent of the modes", "their mean diffusivity in mm²/s", "per cent of the conductivity at 300 K", "their mean participation ratio at Γ", "per cent of the infrared intensity at Γ, by the Born charges of every cell"], "by_wavenumber_per_cm": {"0 to 100": [5.0, 0.812, 15.8, 0.2, 0.6], "100 to 200": [13.9, 0.559, 29.0, 0.32, 2.9], "200 to 300": [13.5, 0.409, 19.2, 0.43, 4.7], "300 to 400": [12.8, 0.35, 13.9, 0.43, 6.0], "400 to 500": [11.9, 0.322, 10.4, 0.41, 9.3], "500 to 600": [8.4, 0.262, 5.0, 0.36, 7.1], "600 to 700": [5.6, 0.178, 1.9, 0.25, 4.7], "700 to 800": [5.8, 0.165, 1.4, 0.22, 9.2], "800 to 900": [6.7, 0.159, 1.2, 0.17, 16.3], "900 to 1000": [7.2, 0.184, 1.1, 0.17, 19.6], "1000 to 1100": [5.9, 0.224, 0.9, 0.15, 13.1], "1100 to 1200": [2.5, 0.193, 0.2, 0.08, 4.4], "1200 to 1300": [0.7, 0.072, 0.0, 0.03, 1.8], "1300 to 1400": [0.1, 0.089, 0.0, 0.02, 0.3]}}, "dielectric_response": {"method": "Perturbation theory in r²SCAN+rVV10 by our DFT code, on a shifted 2×2×2 mesh, with the ions' part from the harmonic modes at Γ. One soft mode can dominate that part in a cell, so these are medians over every cell.", "known_error": "These weren't themselves checked against measurements. In 356 oxide cells both constants were a median 2% above those of a method in VASP, whose static constant erred by about 25% against measured oxides. That one was 1.6 to 1.8 times too high for five of nine films with much La or Zr, and only 0.4 to 0.6 of the four highest measured constants, those of Nb₂O₅, SrTa₂O₆, LaLuO₃ and a bismuth borate.", "electronic_dielectric_constant": 3.35, "static_dielectric_constant": 9.99, "mean_born_charges_e": {"N": -2.3, "O": -1.98, "Si": 3.19, "Y": 3.68}}, "run_times": ["r²SCAN+rVV10 relaxation, perturbation theory with a field and Allen–Feldman sums in our DFT code, 6 runs (99 to 104 atoms): 285 to 546 s each on 16 vCPUs (AMD EPYC)."]}